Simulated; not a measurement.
{"formula": "BaTi2F11", "space_group": "Ima2", "property": "electric field gradients and quadrupole couplings", "method": {"name": "r²SCAN", "program": "dft", "known_error": "In our tests on 74 crystals, none a known magnet or with a U, 83 quadrupole couplings lay typically 10% from the measured ones, but small ones can be far off, and in four salts with nearly degenerate d orbitals Fe's Mössbauer splittings were mostly 1.6 to 3 times too large."}, "notes": ["The gradients are for atoms at rest. Vzz is the tensor's principal value of largest size. A coupling is the size of eQVzz/h, for the isotope's tabulated quadrupole moment Q (Stone, IAEA, INDC(NDS)-0833, 2021). A site's number counts its element's sites in the structure's order.", "The gradients are those of the magnetic state, whose order, uneven filling of the orbitals or slight distortion can give a site a gradient or an asymmetry that the structure's symmetry forbids. Where it makes a site's atoms differ, the largest is given. An NQR line leaves out the hyperfine field of that order, which would split it.", "The remaining notes are on the crystal's structure and ground state.", "Where the moments lie on non-metals, the gap in r²SCAN can be far narrower than a hybrid functional's.", "r²SCAN can choose the wrong magnetic order, or give one to a crystal that really has none."], "caution": "Some of these results are doubtful; see the notes after them.", "structure": {"cell": {"a": 11.395, "b": 7.898, "c": 10.903}, "sites": [["Ba", "4a", 0, 0, 0], ["Ti", "4b", 0.25, 0.1777, 0.2811], ["Ti", "4b", 0.25, 0.6988, 0.2274], ["F", "4b", 0.25, 0.0557, 0.7336], ["F", "4b", 0.25, 0.5471, 0.0748], ["F", "4b", 0.25, 0.5482, 0.8175], ["F", "8c", 0.1368, 0.1653, 0.1614], ["F", "8c", 0.1373, 0.2421, 0.8878], ["F", "8c", 0.1363, 0.6698, 0.346], ["F", "8c", 0.1363, 0.6926, 0.6374]], "relaxed_in": "r²SCAN", "starting_structure": "a calculated one from the Alexandria database"}, "values": {"sites": {"Ba": {"Vzz_1e21_V_per_m2": 2.34, "asymmetry": 0.31, "isotope": "137Ba", "quadrupole_coupling_size_MHz": 13.4, "highest_NQR_line_MHz": 6.79}, "Ti1": {"Vzz_1e21_V_per_m2": 7.99, "asymmetry": 0.02, "Vzz_axis": "towards a neighbouring F", "isotope": "49Ti", "quadrupole_coupling_size_MHz": 47.7, "highest_NQR_line_MHz": 10.2}, "Ti2": {"Vzz_1e21_V_per_m2": 10.5, "asymmetry": 0.24, "Vzz_axis": "at 80° to its shortest bond (to F)", "isotope": "49Ti", "quadrupole_coupling_size_MHz": 63.0, "highest_NQR_line_MHz": 13.4}, "F1": {"Vzz_1e21_V_per_m2": 15.2, "asymmetry": 0.93}, "F2": {"Vzz_1e21_V_per_m2": 29.8, "asymmetry": 0.37}, "F3": {"Vzz_1e21_V_per_m2": 8.48, "asymmetry": 0.26}, "F4": {"Vzz_1e21_V_per_m2": 5.99, "asymmetry": 0.35}, "F5": {"Vzz_1e21_V_per_m2": 5.49, "asymmetry": 0.76}, "F6": {"Vzz_1e21_V_per_m2": 6.97, "asymmetry": 0.22}, "F7": {"Vzz_1e21_V_per_m2": 6.96, "asymmetry": 0.22}}}, "ground_state": {"method": "r²SCAN", "program": "dft", "energy_above_hull_meV_per_atom": 84, "magnetic_order": "ferromagnetic", "kind_of_order_is_decided_in_this_method": false}, "notes_on_the_results": {"notes": ["Where the asymmetry is near 1, Vzz's sign and axis say little.", "The remaining notes are on the crystal's structure and ground state.", "The magnetic order is undecided, since the lowest states are too close to rank with confidence."]}, "run_times": {"this_property": ["r²SCAN single point with electric field gradients (28 atoms, 96 k-points, spin-polarised): 72 s on 16 vCPUs (AMD EPYC)."]}}